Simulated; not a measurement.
{"material": "BeO with Mg on 41.7% of the cation sites, stress-free", "series": ["Wurtzites with 20 Mg on cation sites, in a cell of 48 formula units, stress-free: the host changes", "BeO with n Mg on cation sites, in a cell of 48 formula units, stress-free: the number n changes"], "method": "Plane-wave PAW DFT in our DFT code, with static nuclei, in a neutral periodic cell of 48 formula units, Be28Mg20O48. Structures were searched with the learned potential PET-MAD, which also proposed the steps, and relaxed on r²SCAN+rVV10's forces at the k-point (¼, ¼, ¼). Values in r²SCAN, PBEsol and LDA are each relaxed again in that functional, on its own lattice, and HSE06's are single points on the r²SCAN+rVV10 structures. Energies, gaps and charges are taken on four k-points that include Γ, after a search for lower electronic states, which also tries spin in the main method, and in the others if the gap is narrow. A gap is between the last filled and the first empty level there, a defect's included. The smooth cutoff is centred at 570 eV, or 510 eV in HSE06. The cell's size and c/a are free, and it keeps its hexagonal or cubic shape. The cations are in one fixed quasi-random arrangement. Coordinations are Hoppe's effective ones, with their weighted bond lengths. The layered structure is the wurtzite's own cell, relaxed with each column's mean buckling held at zero, so it needn't be a minimum. Rock salt and zinc blende have a quasi-random arrangement of their own. Two cells' levels are lined up by the mean electrostatic potential at their O atoms. There is no vibrational, surface or interface energy.", "known_errors": ["The checks against measurements give mean differences, for r²SCAN+rVV10 unless another method is named. Our marks were set beforehand. A value's is in brackets, and changes between compositions or stresses have to be within 50% of their size, with 80% going the right way.", "The lattice constant a, against AlScN and GaScN films: 0.8% off on 13 values (mark 1%); the changes are 31% off; 9 of 9 go the right way. This met our marks.", "The ratio c/a, against AlScN, AlBN, GaScN and ZnMgO films: 0.9% off on 20 values (mark 1.5%); the changes are 33% off; 12 of 12 go the right way. This met our marks.", "The HSE06 gap, against AlScN, AlBN, AlYN and ZnMgO films: 12% off on 13 values (mark 10%); the changes are 39% off; 7 of 8 go the right way. This missed our marks.", "The dopant's share past which rock salt is lower than wurtzite, against where it first appears in films: 33% off on 4 values (mark 25%). This missed our marks. It's 49% against 35 to 40% in AlScN, 37% against 58% in ZnMgO, and 19% against 30% in AlCrN.", "Other dopants weren't checked, nor the effects of vacancies or strain.", "VASP's r²SCAN+rVV10 differs by 1% on 7 energies (of 339 meV per formula unit on average).", "In undoped crystals, on 33 energies (of 350 meV per formula unit on average), the differences from the RPA are 3% for r²SCAN+rVV10, 5% for r²SCAN, 9% for PBEsol, 6% for LDA and 4% for HSE06.", "A doped cell's stress-free phases are searched twice, the second time harder. So a lower form may remain.", "Another quasi-random arrangement of the dopants changed 36 energies between phases by 5% on average, and 27 meV per formula unit at most."], "energy_over_the_wurtzite_phase_meV_per_formula_unit": {"layered hexagonal (held flat)": {"r²SCAN+rVV10": 165.6, "r²SCAN": 163.5, "PBEsol": 159.9, "LDA": 168.6, "HSE06": 164.1, "methods_agree_on_the_sign": "yes"}, "zinc blende": {"r²SCAN+rVV10": 36.7, "r²SCAN": 38.2, "PBEsol": 32.4, "LDA": 30.4, "HSE06": 39.4, "methods_agree_on_the_sign": "yes"}}, "lowest_of_these": {"r²SCAN+rVV10": "wurtzite", "r²SCAN": "wurtzite", "PBEsol": "wurtzite", "LDA": "wurtzite", "HSE06": "wurtzite"}, "changes": {"from": "BeO, stress-free", "the layered hexagonal (held flat) phase's energy over the wurtzite phase's, in meV per formula unit": {"r²SCAN+rVV10": -125.0, "r²SCAN": -101.5, "PBEsol": -137.6, "LDA": -166.5, "HSE06": -95.3, "methods_agree_on_the_sign": "yes"}, "the zinc blende phase's energy over the wurtzite phase's, in meV per formula unit": {"r²SCAN+rVV10": 23.1, "r²SCAN": 24.0, "PBEsol": 19.0, "LDA": 18.1, "HSE06": 23.6, "methods_agree_on_the_sign": "yes"}, "the wurtzite phase's gap, in eV": {"r²SCAN+rVV10": -3.06, "r²SCAN": -3.13, "PBEsol": -2.89, "LDA": -2.99, "HSE06": -3.1, "methods_agree_on_the_sign": "yes"}, "the wurtzite phase's last filled and first empty levels, in eV": {"HSE06": [-0.17, -3.27]}}, "phases": {"wurtzite": {"search": "PET-MAD relaxed 51 starts, of which 51 kept this phase, and r²SCAN+rVV10 refined 2.", "r²SCAN+rVV10": {"a_A": 2.967, "c_A": 4.58, "c_over_a": 1.544, "mean_u": 0.3883, "least_and_most_buckling_of_a_column_A": [0.27, 0.74], "volume_per_cation_site_A3": 17.46, "by_element": {"Be": {"coordination": 3.8, "bond_A": 1.666, "bader_charge_e": 1.76}, "Mg": {"coordination": 4.0, "bond_A": 1.937, "bader_charge_e": 1.73}, "O": {"coordination": 3.2, "bond_A": 1.724, "bader_charge_e": -1.75}}}, "r²SCAN": {"a_A": 2.974, "c_A": 4.588}, "PBEsol": {"a_A": 2.975, "c_A": 4.595}, "LDA": {"a_A": 2.941, "c_A": 4.547}, "gap_eV": {"r²SCAN+rVV10": 5.49, "r²SCAN": 5.43, "PBEsol": 4.63, "LDA": 4.95, "HSE06": 6.52}}, "layered hexagonal (held flat)": {"r²SCAN+rVV10": {"a_A": 3.052, "c_A": 4.399, "c_over_a": 1.441, "mean_u": 0.5, "least_and_most_buckling_of_a_column_A": [0.0, 0.0], "volume_per_cation_site_A3": 17.74, "by_element": {"Be": {"coordination": 3.2, "bond_A": 1.624, "bader_charge_e": 1.76}, "Mg": {"coordination": 4.5, "bond_A": 1.979, "bader_charge_e": 1.74}, "O": {"coordination": 2.6, "bond_A": 1.673, "bader_charge_e": -1.75}}}, "r²SCAN": {"a_A": 3.053, "c_A": 4.436}, "PBEsol": {"a_A": 3.068, "c_A": 4.381}, "LDA": {"a_A": 3.043, "c_A": 4.289}, "gap_eV": {"r²SCAN+rVV10": 4.91, "r²SCAN": 4.94, "PBEsol": 4.08, "LDA": 4.3, "HSE06": 5.93}, "last_filled_and_first_empty_levels'_shifts_from_the_wurtzite_phase_eV": {"HSE06": [0.45, -0.14]}}, "rock salt": {"search": "PET-MAD relaxed 27 starts, of which 0 kept this phase, and r²SCAN+rVV10 refined 2.", "not_found": "In r²SCAN+rVV10 it distorted past our own limit of 0.40 Å rms. It ended 0.61 Å rms from that lattice's sites. That end lies at +261.5 meV per formula unit from the wurtzite phase."}, "zinc blende": {"search": "PET-MAD relaxed 51 starts, of which 51 kept this phase, and r²SCAN+rVV10 refined 2.", "r²SCAN+rVV10": {"a_A": 4.11, "volume_per_cation_site_A3": 17.36, "by_element": {"Be": {"coordination": 3.9, "bond_A": 1.68, "bader_charge_e": 1.76}, "Mg": {"coordination": 4.0, "bond_A": 1.929, "bader_charge_e": 1.72}, "O": {"coordination": 3.4, "bond_A": 1.736, "bader_charge_e": -1.74}}}, "r²SCAN": {"a_A": 4.117}, "PBEsol": {"a_A": 4.12}, "LDA": {"a_A": 4.076}, "gap_eV": {"r²SCAN+rVV10": 5.56, "r²SCAN": 5.59, "PBEsol": 4.68, "LDA": 4.94, "HSE06": 6.6}, "last_filled_and_first_empty_levels'_shifts_from_the_wurtzite_phase_eV": {"HSE06": [-0.22, -0.14]}}}, "r²SCAN+rVV10_structure_of_the_wurtzite_phase": {"cell_A": [[8.9, 0.0, 0.0], [0.0, 10.277, 0.0], [0.0, 0.0, 9.161]], "fractional_positions": {"Be": "0.0005 0.0066 0.9815; 0.1712 0.2404 0.9921; 0.9897 0.0165 0.5030; 0.1429 0.2593 0.5127; 0.9955 0.1724 0.7517; 0.1568 0.4083 0.7538; 0.9869 0.6667 0.2657; 0.1049 0.9029 0.2626; 0.9902 0.4866 0.5204; 0.9932 0.6727 0.7529; 0.1583 0.9211 0.7493; 0.3446 0.1809 0.2612; 0.5072 0.4130 0.2614; 0.5237 0.2512 0.5082; 0.5013 0.7558 0.0012; 0.5270 0.9281 0.2543; 0.5006 0.9048 0.7525; 0.8342 0.2500 0.9883; 0.6863 0.0087 0.5066; 0.8366 0.2507 0.5184; 0.6816 0.1662 0.7450; 0.8315 0.4165 0.7533; 0.6595 0.4944 0.9975; 0.8317 0.9152 0.2602; 0.6852 0.4931 0.5144; 0.8338 0.7040 0.5223; 0.6751 0.6664 0.7612; 0.8460 0.9262 0.7379", "Mg": "0.0072 0.1534 0.2444; 0.1582 0.4081 0.2463; 0.9899 0.4930 0.9824; 0.1527 0.7655 0.0004; 0.1444 0.7622 0.4979; 0.3344 0.0042 0.0158; 0.5046 0.2546 0.9957; 0.3396 0.0050 0.4597; 0.3288 0.1574 0.7217; 0.5094 0.4168 0.7307; 0.3363 0.4970 0.0046; 0.3341 0.6814 0.2476; 0.3285 0.4901 0.4858; 0.5269 0.7592 0.5041; 0.3298 0.6744 0.7462; 0.6787 0.9975 0.9761; 0.6702 0.1607 0.2531; 0.8289 0.4166 0.2571; 0.8330 0.7588 0.9991; 0.6681 0.6655 0.2413", "O": "0.9919 0.9804 0.1685; 0.1896 0.2328 0.1774; 0.9943 0.1753 0.4565; 0.1328 0.4078 0.4551; 0.0030 0.0085 0.6829; 0.1414 0.2566 0.6892; 0.0003 0.1681 0.9365; 0.1651 0.3940 0.9404; 0.9954 0.5240 0.1924; 0.1395 0.7588 0.2201; 0.9803 0.6449 0.4506; 0.1339 0.9405 0.4235; 0.9962 0.4962 0.7051; 0.1388 0.7637 0.7087; 0.9958 0.6657 0.9233; 0.1539 0.9389 0.9270; 0.3746 0.0222 0.2260; 0.4920 0.2631 0.2097; 0.3330 0.1982 0.4536; 0.5319 0.4102 0.4579; 0.3356 0.9663 0.6838; 0.5260 0.2346 0.6843; 0.3228 0.1741 0.9324; 0.5157 0.4285 0.9365; 0.3503 0.4934 0.2282; 0.5058 0.7793 0.1858; 0.3361 0.6803 0.4626; 0.5425 0.9327 0.4330; 0.3084 0.4878 0.7027; 0.5290 0.7513 0.7102; 0.3426 0.6814 0.9695; 0.5001 0.9029 0.9289; 0.6841 0.9827 0.1875; 0.8403 0.2497 0.1663; 0.6798 0.1717 0.4620; 0.8350 0.4085 0.4688; 0.6813 0.0001 0.6934; 0.8370 0.2507 0.6971; 0.6859 0.1744 0.9259; 0.8100 0.4069 0.9324; 0.6469 0.4884 0.1804; 0.8495 0.7599 0.2119; 0.6884 0.6441 0.4513; 0.8404 0.9455 0.4363; 0.6923 0.5127 0.6923; 0.8348 0.7460 0.6911; 0.6557 0.6597 0.9487; 0.8617 0.9254 0.9121"}}, "run_times": ["one phase's search with PET-MAD, and its r²SCAN+rVV10 relaxations in our DFT code, 6 runs (96 atoms): 75 to 510 s each on 8 vCPUs (AMD EPYC, AMD EPYC 9755).", "one route's r²SCAN+rVV10 relaxations and elastic bands in our DFT code, with starts and steps from PET-MAD (96 atoms): 774 s on 8 vCPUs (AMD EPYC 9755).", "r²SCAN+rVV10 single points in our DFT code, with a search for lower electronic states and Bader charges (96 atoms): 395 s on 8 vCPUs (AMD EPYC 9755).", "the phases, bands and saddle relaxed again in r²SCAN, in our DFT code, with steps from PET-MAD (96 atoms): 366 s on 8 vCPUs (AMD EPYC 9755).", "r²SCAN single points in our DFT code, with a search for lower electronic states (96 atoms): 52 s on 8 vCPUs (AMD EPYC 9755).", "the phases, bands and saddle relaxed again in PBEsol, in our DFT code, with steps from PET-MAD (96 atoms): 298 s on 8 vCPUs (AMD EPYC 9755).", "PBEsol single points in our DFT code, with a search for lower electronic states (96 atoms): 50 s on 8 vCPUs (AMD EPYC 9755).", "the phases, bands and saddle relaxed again in LDA, in our DFT code, with steps from PET-MAD (96 atoms): 428 s on 8 vCPUs (AMD EPYC 9755).", "LDA single points in our DFT code, with a search for lower electronic states (96 atoms): 37 s on 8 vCPUs (AMD EPYC 9755).", "HSE06 single points in our DFT code, with a search for lower electronic states (96 atoms): 25 s on one H100."]}